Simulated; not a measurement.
{"formula": "VCo5Pt6", "space_group": "Immm", "property": "relaxed structure and formation energy", "method": {"name": "r²SCAN", "program": "our DFT code", "known_error": "On magnetic metals in our tests, it missed measured formation enthalpies by 0.08 eV per atom and volumes by 2% on average. Its competing phases and elements may have used any of our builds. Put on one zero, their energies agreed within 0.13 meV per atom in nine of ten, but about one magnetic run in fifty ended in another state."}, "notes": ["A learned potential took the relaxation's first steps, and DFT finished it. No distortion of lower symmetry was looked for, except any that an order of spins or orbitals brings, so the crystal may be unstable against one.", "The values with spin–orbit coupling rest on a further run, with no atom moved and the spins started along c. All the others leave it out. In our tests on six compounds, our DFT code and VASP differed by 0.01 eV per atom on average in the coupling's effect on the formation energy.", "The hull is built from a list of measured and predicted phases of these elements, in the same method. Most of those were relaxed by a learned potential and then loosely by DFT, which in a few left the potential's cell as it was.", "In our tests the cohesive energies of 22 transition metals missed by 0.4 eV per atom on average, and a compound carries its elements' errors in proportion.", "The states at the Fermi level are averaged over about 0.1 eV.", "A label such as Co1 counts that element's sites, in the structure's order.", "The formation energy is relative to bcc V, ferromagnetic fcc Co (lower in r²SCAN than its usual form) and fcc Pt.", "Our list of phases has no other structure of this formula, so none was compared.", "r²SCAN puts the magnetic metals Cr, Fe and Co too low in energy beside many of their compounds, so one that has been made can seem unstable, most of all where that element is among its competing phases. In our tests, the formation energies of CoSb, Co₂P, Zr₂Co, HfCo₂, FeGe, FeSi and Cr₃Si lay about 0.1 to 0.2 eV per atom above measured ones, but those of Pt's alloys with Cr or Fe (CrPt₃, FePt, FePt₃ and Fe₃Pt) lay about as far below.", "r²SCAN can give a metal moments that are too large, or that the real one lacks, and can choose the wrong order."], "structure": {"cell": {"a": 3.793, "b": 7.49, "c": 11.426}, "sites": [["V", "2a", 0, 0, 0], ["Co", "2d", 0.5, 0, 0.5], ["Co", "4i", 0, 0, 0.3364], ["Co", "4j", 0.5, 0, 0.1666], ["Pt", "4h", 0, 0.2529, 0.5], ["Pt", "8l", 0, 0.2486, 0.1673]], "relaxed_in": "r²SCAN", "before_relaxation": {"source": "a calculated one from the Alexandria database", "space_group": "Immm", "cell": {"a": 3.815, "b": 7.486, "c": 11.456}, "sites": [["V", "2a", 0, 0, 0], ["Co", "2d", 0.5, 0, 0.5], ["Co", "4i", 0, 0, 0.3342], ["Co", "4j", 0.5, 0, 0.1653], ["Pt", "4h", 0, 0.2512, 0.5], ["Pt", "8l", 0, 0.2494, 0.1669]]}}, "values": {"formation_energy_eV_per_atom": -0.254, "energy_above_hull_meV_per_atom": 16, "cohesive_energy_eV_per_atom": 5.45, "band_gap_eV": 0.0, "states_at_fermi_level_per_eV_per_atom": 0.47, "unenhanced_sommerfeld_coefficient_mJ_per_K2_per_mol_of_atoms": 1.11, "density_g_per_cm3": 15.51, "volume_Å3_per_atom": 13.52, "magnetic_order": "ferrimagnetic", "kind_of_order_is_decided_in_this_method": true, "net_moment_μB_per_formula_unit": 10.09, "formation_energy_with_spin_orbit_eV_per_atom": -0.244, "band_gap_with_spin_orbit_eV": 0.0, "states_at_fermi_level_with_spin_orbit_per_eV_per_atom": 0.48, "dimensions_of_bonding": 3, "is_polar": false, "nearest_neighbours_Å": {"Co–Pt": 2.65, "V–Pt": 2.65, "Co–Co": 2.66}, "neighbours": {"V": "8 Pt (4 at 2.65 and 4 at 2.67 Å) and 4 Co at 2.69 Å [cuboctahedron]", "Co1": "4 Co at 2.66 Å and 8 Pt at 2.68 Å [cuboctahedron]", "Co2": "8 Pt (2 at 2.66, 4 at 2.67 and 2 at 2.68 Å) and 4 Co (2 at 2.66 and 2 at 2.71 Å) [cuboctahedron]", "Co3": "8 Pt (2 at 2.65, 4 at 2.66 and 2 at 2.67 Å), 2 V at 2.69 Å and 2 Co at 2.71 Å [cuboctahedron]", "Pt1": "2 V at 2.65 Å, 6 Co (2 at 2.65, 2 at 2.66 and 2 at 2.68 Å) and 4 Pt at 2.69 Å [cuboctahedron]", "Pt2": "7 Co (2 at 2.66, 3 at 2.67 and 2 at 2.68 Å), 1 V at 2.67 Å and 4 Pt (2 at 2.68 and 2 at 2.69 Å) [cuboctahedron]"}, "shortest_distances_of_other_pairs_Å": {"V–V": 3.79}, "lowest_mixture_of_other_formulas": [{"formula": "VCo2Pt6", "space_group": "Fmmm", "share_of_atoms": 0.525, "formation_energy_eV_per_atom": -0.339, "structure_is_by_analogy": true}, {"formula": "Co3Pt", "space_group": "P6_3/mmc", "share_of_atoms": 0.4, "formation_energy_eV_per_atom": -0.117, "structure_is_from": "the Materials Project"}, {"formula": "VPt2", "space_group": "Immm", "share_of_atoms": 0.075, "formation_energy_eV_per_atom": -0.615, "structure_is_from": "the Materials Project"}], "energy_above_that_mixture_meV_per_atom": 16}, "run_times": {"relaxation_and_ground_state": ["The learned potential PET-OMat, first guess at the structure, which DFT may not use (12 atoms): 14 s on 4 vCPUs (AMD EPYC).", "Our DFT code, r²SCAN single point (12 atoms, 72 k-points, spin-polarised): 6.1 min on 4 vCPUs (AMD EPYC).", "Our DFT code, r²SCAN single point (12 atoms, 288 k-points, spin-polarised, light settings): 44 s on 16 vCPUs (AMD EPYC).", "Our DFT code, r²SCAN relaxation, 4 runs (spin-polarised): from 20 s (12 atoms, 288 k-points, 4 steps) to 89 s (24 atoms, 270 k-points, 4 steps) on 16 vCPUs (AMD EPYC), summing to 2.9 min.", "Our DFT code, r²SCAN single point (12 atoms, 288 k-points, light settings): 12 s on 4 vCPUs (AMD EPYC).", "Our DFT code, r²SCAN single point, 42 runs (spin-polarised): from 10 s (12 atoms, 288 k-points, light settings) to 2.5 min (24 atoms, 216 k-points, light settings) on 16 vCPUs (AMD EPYC), summing to 26 min.", "Our DFT code, r²SCAN single point with band energies (12 atoms, 540 k-points, bands at 233 k-points, spin-polarised): 40 s on 16 vCPUs (AMD EPYC).", "Our DFT code, r²SCAN single point with density of states (12 atoms, 135 k-points, 1,080-point k-mesh for the density of states, spin-polarised): 21 s on 16 vCPUs (AMD EPYC).", "Our DFT code, r²SCAN+SOC single point with density of states (12 atoms, 135 k-points, 1,080-point k-mesh for the density of states): 70 s on 16 vCPUs (AMD EPYC).", "Together these used 9.0 vCPU-hours."]}}